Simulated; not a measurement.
{"formula": "CaY3Ga2", "space_group": "Pmc2_1", "property": "Bader charges", "method": {"name": "r²SCAN, with Bader's analysis of the density", "program": "our DFT code", "known_error": "In our tests on over 100 crystals, our DFT code's and VASP's mean charges of an element differed by 0.01 e in the median, and by about 0.3 e at most, in perchlorates, where our DFT code's match a calculation with all the electrons."}, "notes": ["Sites are numbered by element in the order of the structure's list, and are given only where an element's atoms differ by 0.05 e or more.", "A Bader charge is not an oxidation state: in a salt it's usually smaller, and in an alloy it also counts how the atoms share the space.", "Our own script averages the atoms' charges, and gives any maximum of the density on a bond between two like atoms of a non-metal or metalloid to those atoms.", "Electrons between the atoms, as in an electride, count as an atom's unless the density has a maximum there."], "caution": "The crystal's structure or ground state is in some doubt; see the notes after the results.", "structure": {"cell": {"a": 5.09, "b": 9.077, "c": 6.771}, "sites": [["Ca", "2a", 0, 0.0441, 0], ["Y", "2a", 0, 0.3258, 0.3178], ["Y", "2b", 0.5, 0.1683, 0.7065], ["Y", "2b", 0.5, 0.4638, 0.0251], ["Ga", "2a", 0, 0.347, 0.7732], ["Ga", "2b", 0.5, 0.1618, 0.2541]], "relaxed_in": "r²SCAN", "starting_structure": "a calculated one from the Alexandria database"}, "values": {"mean_charges_e": {"Ca": 1.19, "Y": 1.27, "Ga": -2.5}, "charges_of_unlike_sites_e": {"Y1": 1.29, "Y2": 1.31, "Y3": 1.19}, "mean_basin_volumes_Å3": {"Ca": 15.8, "Y": 20.1, "Ga": 40.1}}, "ground_state": {"method": "r²SCAN", "program": "our DFT code", "energy_above_hull_meV_per_atom": 64, "magnetic_order": "antiferromagnetic", "kind_of_order_is_decided_in_this_method": false}, "notes_on_the_results": {"notes": ["The remaining notes are on the crystal's structure and ground state.", "The magnetic order is undecided, since the lowest states are too close to rank with confidence. DFT often gives a metal weak moments that the real one lacks, so this one's may not be real.", "In its magnetic order, a distortion strains the crystal by up to 0.2% and shifts atoms by up to 0.03 Å, which is averaged out in the structure that is given."]}, "run_times": {"this_property": ["Our DFT code, r²SCAN single point with Bader charges (24 atoms, 150 k-points, spin-polarised): 3.4 min on 16 vCPUs (AMD EPYC)."]}}